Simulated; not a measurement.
{"series": "on hydroxylated monoclinic ZrO₂(001), with 7.5 bridging OH per nm²: first a precursor of Zr binds at O–H and loses NMe₂ as HNMe₂; and in this step H₂O replaces the grafted group's NMe₂ with OH, releasing HNMe₂", "what_changes": "the rest of the precursor", "about": "These values are gathered from the members' own records, and the series may have further members that aren't given here. A pair of members is compared in the methods that have both. The methods disagree on it if two put it in opposite orders, each by more than any stated margin, and it's otherwise too close to tell if one is within that margin. Signs are counted likewise. A percentage is null where the mean size is within the margin. Agreement between methods doesn't show that they're right.", "quantities": [{"quantity": "the adsorption energy, in eV", "methods_and_checks": ["Plane-wave PAW DFT on slabs in VASP 6.6.1, with no zero-point terms. A learned potential proposed the structures, r²SCAN+rVV10 converged them, and any other method is a single point on those. This sort of step missed our check against measurements. Against 4 measured apparent activation energies, of silanes with silica's OH and of water with Al–CH₃, with zero-point terms added, r²SCAN+rVV10 was off by 0.27 eV on average (31% of their mean size), and too low in 2. On the same structures the error was 0.26 eV (30%) in HSE06-D3(BJ), 0.28 eV (33%) in rev-vdW-DF2, 0.48 eV (56%) in RPBE. Of 5 differences over 0.3 eV between those cases, r²SCAN+rVV10 had the right sign in 3, and was off by 0.45 eV (55%) on average. One reference was measured in supercritical CO₂, and one is our slope through two measured rates. No barrier of a metal precursor, or on a nitride, was checked. As a rough test of energies, one molecule's ligand exchanges in r²SCAN+rVV10 released this share of a whole cycle's measured heat, which includes the film's condensation: 72% for Al₂O₃. These checks, and any counts of repeated searches, are from calculations in our DFT code, another code. On our DFT code's structures for 81 cases, VASP's barriers and energies differed from that code's by a mean 0.016 eV in r²SCAN+rVV10 (1.4% of their mean size), by 0.009 eV or less in HSE06-D3(BJ) and RPBE (under 1%), and by 0.031 eV in rev-vdW-DF2 (3%). In the 38 quickest of 64 cases that were repeated whole, r²SCAN+rVV10's values differed by a median 0.013 eV (1%). But three of those searches ended with another path or site, and had values up to fourfold, or 1.5 eV, apart. RPBE has no dispersion term, so can put a state that dispersion binds, as it does a large adsorbed molecule, far too high. The methods' agreement is therefore also counted without it."], "members": [{"member": "Zr(NMe₂)₄", "note": "Its own record lists a doubt. Its largest rise ends at a product far above its lowest.", "r²SCAN+rVV10": -0.98, "HSE06-D3(BJ)": -0.85, "rev-vdW-DF2": -0.82, "RPBE": -0.12}, {"member": "ZrCp(NMe₂)₃", "note": "Its own record lists a doubt. Its largest rise ends at a product far above its lowest.", "r²SCAN+rVV10": -0.95, "HSE06-D3(BJ)": -0.84, "rev-vdW-DF2": -0.82, "RPBE": -0.19}], "agreement": {"margin": 0.03, "all methods but RPBE": {"on_each_member's_sign": {"agree": 2, "disagree": 0}, "on_each_pair's_order": {"agree": 0, "disagree": 0, "too_close_to_tell": 1}}, "all methods": {"on_each_member's_sign": {"agree": 2, "disagree": 0}, "on_each_pair's_order": {"agree": 0, "disagree": 0, "too_close_to_tell": 1}}, "HSE06-D3(BJ) against r²SCAN+rVV10": {"on_each_member's_sign": {"agree": 2, "disagree": 0}, "on_each_pair's_order": {"agree": 0, "disagree": 0, "too_close_to_tell": 1}, "mean_difference": 0.12, "mean_absolute_difference_as_percent_of_the_mean_size": 12.4, "mean_absolute_difference_in_changes_between_members_as_percent_of_their_mean_size": 66.7}, "rev-vdW-DF2 against r²SCAN+rVV10": {"on_each_member's_sign": {"agree": 2, "disagree": 0}, "on_each_pair's_order": {"agree": 0, "disagree": 0, "too_close_to_tell": 1}, "mean_difference": 0.145, "mean_absolute_difference_as_percent_of_the_mean_size": 15.0, "mean_absolute_difference_in_changes_between_members_as_percent_of_their_mean_size": 100.0}, "RPBE against r²SCAN+rVV10": {"on_each_member's_sign": {"agree": 2, "disagree": 0}, "on_each_pair's_order": {"agree": 0, "disagree": 0, "too_close_to_tell": 1}, "mean_difference": 0.81, "mean_absolute_difference_as_percent_of_the_mean_size": 83.9, "mean_absolute_difference_in_changes_between_members_as_percent_of_their_mean_size": 333.3}}}, {"quantity": "the reaction energy, in eV", "methods_and_checks": ["Plane-wave PAW DFT on slabs in VASP 6.6.1, with no zero-point terms. A learned potential proposed the structures, r²SCAN+rVV10 converged them, and any other method is a single point on those. This sort of step missed our check against measurements. Against 4 measured apparent activation energies, of silanes with silica's OH and of water with Al–CH₃, with zero-point terms added, r²SCAN+rVV10 was off by 0.27 eV on average (31% of their mean size), and too low in 2. On the same structures the error was 0.26 eV (30%) in HSE06-D3(BJ), 0.28 eV (33%) in rev-vdW-DF2, 0.48 eV (56%) in RPBE. Of 5 differences over 0.3 eV between those cases, r²SCAN+rVV10 had the right sign in 3, and was off by 0.45 eV (55%) on average. One reference was measured in supercritical CO₂, and one is our slope through two measured rates. No barrier of a metal precursor, or on a nitride, was checked. As a rough test of energies, one molecule's ligand exchanges in r²SCAN+rVV10 released this share of a whole cycle's measured heat, which includes the film's condensation: 72% for Al₂O₃. These checks, and any counts of repeated searches, are from calculations in our DFT code, another code. On our DFT code's structures for 81 cases, VASP's barriers and energies differed from that code's by a mean 0.016 eV in r²SCAN+rVV10 (1.4% of their mean size), by 0.009 eV or less in HSE06-D3(BJ) and RPBE (under 1%), and by 0.031 eV in rev-vdW-DF2 (3%). In the 38 quickest of 64 cases that were repeated whole, r²SCAN+rVV10's values differed by a median 0.013 eV (1%). But three of those searches ended with another path or site, and had values up to fourfold, or 1.5 eV, apart. RPBE has no dispersion term, so can put a state that dispersion binds, as it does a large adsorbed molecule, far too high. The methods' agreement is therefore also counted without it."], "members": [{"member": "Zr(NMe₂)₄", "note": "Its own record lists a doubt. Its largest rise ends at a product far above its lowest.", "r²SCAN+rVV10": -0.97, "HSE06-D3(BJ)": -0.89, "rev-vdW-DF2": -0.95, "RPBE": -1.78}, {"member": "ZrCp(NMe₂)₃", "note": "Its own record lists a doubt. Its largest rise ends at a product far above its lowest.", "r²SCAN+rVV10": -1.26, "HSE06-D3(BJ)": -1.2, "rev-vdW-DF2": -1.22, "RPBE": -2.01}], "agreement": {"margin": 0.03, "all methods but RPBE": {"on_each_member's_sign": {"agree": 2, "disagree": 0}, "on_each_pair's_order": {"agree": 1, "disagree": 0}}, "all methods": {"on_each_member's_sign": {"agree": 2, "disagree": 0}, "on_each_pair's_order": {"agree": 1, "disagree": 0}}, "HSE06-D3(BJ) against r²SCAN+rVV10": {"on_each_member's_sign": {"agree": 2, "disagree": 0}, "on_each_pair's_order": {"agree": 1, "disagree": 0}, "mean_difference": 0.07, "mean_absolute_difference_as_percent_of_the_mean_size": 6.3, "mean_absolute_difference_in_changes_between_members_as_percent_of_their_mean_size": 6.9}, "rev-vdW-DF2 against r²SCAN+rVV10": {"on_each_member's_sign": {"agree": 2, "disagree": 0}, "on_each_pair's_order": {"agree": 1, "disagree": 0}, "mean_difference": 0.03, "mean_absolute_difference_as_percent_of_the_mean_size": 2.7, "mean_absolute_difference_in_changes_between_members_as_percent_of_their_mean_size": 6.9}, "RPBE against r²SCAN+rVV10": {"on_each_member's_sign": {"agree": 2, "disagree": 0}, "on_each_pair's_order": {"agree": 1, "disagree": 0}, "mean_difference": -0.78, "mean_absolute_difference_as_percent_of_the_mean_size": 70.0, "mean_absolute_difference_in_changes_between_members_as_percent_of_their_mean_size": 20.7}}}]}